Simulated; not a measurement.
{"formula": "Ba6RuAg", "space_group": "P-31c", "property": "electric field gradients and quadrupole couplings", "method": {"name": "r²SCAN", "program": "dft", "known_error": "These runs use the DFT code's usual PAW data, as the ground state did."}, "notes": ["The gradients are for atoms at rest. Vzz is the tensor's principal value of largest size. A coupling is the size of eQVzz/h, for the isotope's tabulated quadrupole moment Q (Stone, IAEA, INDC(NDS)-0833, 2021).", "The gradients are those of the magnetic state, whose order, uneven filling of the orbitals or slight distortion can give a site a gradient or an asymmetry that the structure's symmetry forbids. Where it makes a site's atoms differ, the largest is given. An NQR line leaves out the hyperfine field of that order, which would split it.", "The remaining notes are on the crystal's structure and ground state.", "r²SCAN can give a metal moments that are too large, or that the real one lacks, and can choose the wrong order."], "caution": "Some of these results are doubtful; see the notes after them.", "values": {"sites": {"Ba": {"Vzz_1e21_V_per_m2": -5.43, "asymmetry": 0.09, "Vzz_axis": "at 36° to its shortest bond (to Ru)", "isotope": "137Ba", "quadrupole_coupling_size_MHz": 31.0, "highest_NQR_line_MHz": 15.5}, "Ru": {"Vzz_1e21_V_per_m2": 0.13, "asymmetry": 0.0, "isotope": "101Ru", "quadrupole_coupling_size_MHz": 1.44, "highest_NQR_line_MHz": 0.431}, "Ag": {"Vzz_1e21_V_per_m2": -0.1, "asymmetry": 0.0}}}, "structure": {"cell": {"a": 7.817, "c": 15.313}, "sites": [["Ba", "12i", 0.0033, 0.3152, 0.6156], ["Ru", "2b", 0, 0, 0], ["Ag", "2c", "1/3", "2/3", 0.25]], "relaxed_in": "r²SCAN", "starting_structure": "a calculated one from the Alexandria database"}, "ground_state": {"method": "r²SCAN", "program": "dft", "energy_above_hull_meV_per_atom": null, "magnetic_order": "ferromagnetic"}, "notes_on_the_results": {"notes": ["Among the atoms of Ba, Vzz lies along 6 different directions.", "At Ru and Ag, a coarser mesh of k-points may change the gradient by up to a quarter, or by 0.04 × 10²¹ V/m² where it is small.", "The remaining notes are on the crystal's structure and ground state.", "We don't give the energy above the hull, which is in doubt."]}, "run_times": {"this_property": ["r²SCAN single point with electric field gradients (16 atoms, 320 k-points, spin-polarised): 5.0 min on 16 vCPUs (Intel Xeon).", "r²SCAN single point with electric field gradients on a coarser k-mesh as a check (16 atoms, 150 k-points, spin-polarised): 2.2 min on 16 vCPUs (Intel Xeon).", "Together these used 1.9 vCPU-hours."]}}